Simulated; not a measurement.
{"formula": "La3Sb2As", "space_group": "Immm", "property": "band gap", "method": {"name": "HSE06, without phonons or spin–orbit coupling, but for the values that name the coupling", "program": "dft", "known_error": "In our tests HSE06 closed several narrow gaps, of up to 0.3 eV, and an optical one of 0.75 eV. A zero can also be false where the real crystal has a lower symmetry."}, "structure": {"cell": {"a": 4.518, "b": 6.43, "c": 13.629}, "sites": [["La", "2a", 0, 0, 0], ["La", "4i", 0, 0, 0.3426], ["Sb", "4j", 0.5, 0, 0.1693], ["As", "2d", 0.5, 0, 0.5]], "relaxed_in": "r²SCAN+rVV10", "starting_structure": "a calculated one from the Alexandria database"}, "values": {"band_gap_eV": 0.0, "band_gap_with_spin_orbit_eV": 0.0}, "ground_state": {"method": "r²SCAN+rVV10", "program": "dft", "energy_above_hull_meV_per_atom": 22, "band_gap_eV": 0.0, "band_gap_with_spin_orbit_eV": 0.0, "magnetic_order": "none"}, "notes_on_the_results": {"notes": ["The valence and conduction bands overlap, by at least 0.34 eV.", "When HSE06 is made self-consistent with spin–orbit coupling, any gap is still under 0.05 eV.", "The remaining notes are on the crystal's structure and ground state.", "Spin–orbit coupling takes the ground state's density of states at the Fermi level from 0.07 to 0.09 per eV per atom."]}, "run_times": {"this_property": ["HSE06 single point with band energies (6 atoms, 72 k-points, bands at 2 k-points): 22 s on 16 vCPUs (AMD EPYC).", "HSE06+SOC single point (6 atoms, 72 k-points): 1.7 min on 16 vCPUs (AMD EPYC).", "Together these used 34 vCPU-minutes."]}}